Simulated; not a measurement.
{"film": "amorphous Si₃N₄", "guest": "Au", "charge": "+1", "method": "Plane-wave PAW DFT in our DFT code, at Γ, in fixed periodic cells with one added atom of the guest. Many starts were proposed by a learned potential, and r²SCAN found every structure here, with a cutoff of 330 eV, coarse grids and a held total spin. Energies are single points at those structures, with a free spin and the program's search for lower electronic states, in r²SCAN, r²SCAN+rVV10 and PBEsol at 570 eV, and in HSE06 and DD-PBE0 at 510 eV. (The cutoffs are smooth, and the program's warnings quote their upper ends, 10% higher.) Another method may prefer another site, spin or path than r²SCAN's. DD-PBE0 is PBE0 with 1/ε∞ of exact exchange, here 0.24. A full shell with a wide gap was tested for a magnetic state only in r²SCAN. There is no spin–orbit coupling, and no thermal or zero-point term. A cell's highest filled and lowest empty Kohn–Sham levels are given where they lie at the guest, shifted for its images, which can put them outside the gap.", "cells": "The film is modelled by 6 periodic cells, with no surface, which were chosen from 32 for a low energy, a wide gap and few dangling bonds. First learned NEP potentials quenched them from the melt at a median rate of about 20 K/ps and a chosen density, with springs against gas molecules, and the learned PET-MAD-S 1.6 annealed those. r²SCAN, in an earlier build of our DFT code, then aged each by keeping whichever of over 100 local disturbances lowered it, and r²SCAN+rVV10 relaxed it to zero stress. This record uses 4 of them.", "check_against_measurements": "This film and charge haven't been checked. In the method's main check, which it missed, singly charged ions' barriers in SiO₂ and As₂Se₃ were about a quarter too low. Six looser comparisons were from 56% too low to 31% too high, and four disputed or doubtful measurements were missed by factors of 2 to 9.", "known_errors": "Cells' barriers scatter by a median 21% of their mean. A missed chain leaves a barrier too high, and a missed site too low. Searched twice as hard from another seed, 11 barriers under 2.8 eV moved by a mean of 7% (37% at worst). Higher ones are usually too high: 11 moved by a mean of 12% (39% at worst), mostly downwards. The RPA, at r²SCAN's structures, differed from 113 full shells' barriers by a mean of 4%, and VASP's r²SCAN from 14 barriers by 1%. In cells four times as large, 9 barriers at charge +1 moved by a mean of 1.4%, and 3 other saddles weren't found again. Real films have rarer and deeper traps, and other defects, than a few small cells do.", "film_alone": {"atoms_in_a_cell": {"N": 64, "Si": 48}, "density_g_per_cm3": 3.08, "r²SCAN_permittivity_at_Γ_as_a_median_of_three_cells": {"static": 8.44, "optical": 4.11}, "gap_at_Γ_eV": {"r²SCAN": 3.44, "r²SCAN+rVV10": 3.4, "PBEsol": 2.91, "HSE06": 4.31, "DD-PBE0": 4.98}, "flaws_summed_over_these_cells": {"N with 4 bonds": 14, "N with 2 bonds": 8, "Si with 5 bonds": 6}}, "definitions": "A cell's barrier is the highest top on the lowest chain of hops found that takes the guest from its lowest site to a site at least 10 Å away, and counts from the lowest site. The search, in r²SCAN, pulled the guest from the low sites in many directions, ran elastic bands between some of them, converged the saddles that mattered, and relaxed to both sides of each. The other methods were run only at the first site and r²SCAN's one or two highest tops, so they can miss their own highest. It's that atom's own barrier, with no field and no other defect. The charge is the whole cell's, and the barrier has no correction for its images. The film's strain energy is that of its atoms as they stand, with the guest taken away, over the untouched film. Its lasting change compares the last site with the first, each emptied and relaxed. Two of the film's atoms count as bonded up to 0.33 Å over their covalent radii's sum, unless both are Si, Ge, B or P and they share two or more N, O or C neighbours. A bond is listed as broken or made only if their distance also changes by over 0.5 Å, and a metal's contacts with metals, Si or Ge aren't listed.", "this_charge's_mean_energy_over_the_stablest_at_mid-gap_eV": {"r²SCAN": 0.35, "HSE06": 0.0}, "mean_barrier_eV": {"r²SCAN": 3.87, "r²SCAN+rVV10": 3.88, "PBEsol": 3.51, "HSE06": 3.81, "DD-PBE0": 3.82}, "methods_spread_percent_of_r²SCAN's": 10, "methods_agree_on_the_cells'_order": false, "rates": {"about": "log₁₀ of the rate a second of such a move, from each method's mean barrier, with an assumed prefactor of 10¹³ a second, no field, and the film and the charge unchanged. An error of 0.2 eV is 1.5 powers of ten at 400 °C.", "100 °C": {"r²SCAN": -39.3, "r²SCAN+rVV10": -39.4, "PBEsol": -34.4, "HSE06": -38.5, "DD-PBE0": -38.6, "r²SCAN's_slowest_and_fastest_cells": [-50.5, -29.2]}, "400 °C": {"r²SCAN": -16.0, "r²SCAN+rVV10": -16.0, "PBEsol": -13.3, "HSE06": -15.5, "DD-PBE0": -15.6, "r²SCAN's_slowest_and_fastest_cells": [-22.2, -10.4]}}, "by_cell": {"cell 1": {"search": "6 paths that a learned potential proposed, 272 pulls and 9 bands met 61 sites and 15 converged saddles, in 8,084 force calls, of which the last 4,721 gained little or nothing.", "barrier_eV": {"r²SCAN": 3.34, "r²SCAN+rVV10": 3.34, "PBEsol": 2.92, "HSE06": 3.27, "DD-PBE0": 3.28}, "r²SCAN": {"lowest_site": {"film's_bonds_changed": "none", "neighbours_Å": "N 2.04, N 2.13, Si 2.46, N 2.64", "guest's_Bader_charge_e": 0.26, "cell's_moment_μB": 0, "film's_strain_energy_eV": 0.88, "atoms_within_3.6_Å_of_the_guest_xyz": "N -0.15 0.28 2.02; N 1.07 -0.33 -1.81; Si 1.50 1.17 1.56; N -1.85 0.95 -1.63; N -1.22 -1.91 -1.41; N 2.43 1.47 0.06; Si 0.45 -1.95 -2.12; Si 2.71 0.22 -1.11; Si 0.14 -1.25 2.81; N -2.29 1.82 1.14; Si -1.66 1.01 2.52; N 0.85 -2.50 1.78; Si -2.53 -0.69 -1.82; Si -2.99 1.39 -0.39; N 2.37 0.15 2.64; Si 1.35 0.69 -3.25"}, "highest_top": {"distance_from_the_lowest_site_Å": 6.8, "film's_bonds_changed_since_then": "none", "neighbours_Å": "N 2.17, N 2.21, Si 2.39, Si 2.46, Si 2.54, N 2.58", "guest's_Bader_charge_e": 0.05, "cell's_moment_μB": 0, "lowest_empty_level": {"over_the_film's_valence_edge_eV": 1.27, "share_on_the_guest": 0.3}, "film's_strain_energy_eV": 1.16, "atoms_within_3.6_Å_of_the_guest_xyz": "N -1.59 -1.48 -0.05; N 1.27 -0.33 -1.78; Si -1.01 -1.25 1.77; Si -0.13 0.89 -2.29; Si 1.24 0.84 2.05; N -0.58 2.22 -1.16; N -0.16 0.00 2.68; Si 2.57 0.40 -0.71; N 2.57 0.29 1.01; Si -2.48 -0.41 -1.17; N 0.86 2.39 1.24; N 0.18 -2.44 1.43; Si -0.51 -2.92 -0.09; Si 0.86 2.86 -0.39; N -1.51 -0.07 -2.63; N -2.85 1.06 -0.38; N 2.09 2.00 -1.24; Si 1.31 -2.06 -2.41; Si -2.18 2.63 -0.61; N 0.62 -3.26 -1.33"}, "hops": [{"top_eV": 0.23, "neighbours_at_the_top_Å": "N 2.06, N 2.33, N 2.35", "next_site_eV": 0.02, "neighbours_there_Å": "N 2.06, N 2.08", "guest_moves_Å": 1.0, "film's_largest_move_Å": 0.2}, {"top_eV": 0.92, "neighbours_at_the_top_Å": "N 2.26, N 2.30, N 2.50, Si 2.62, Si 2.94", "next_site_eV": 0.76, "neighbours_there_Å": "N 2.18, N 2.19, N 2.64", "guest_moves_Å": 2.0, "film's_largest_move_Å": 0.2}, {"top_eV": 1.88, "top_is": "the highest point of a pull or a band, as no saddle converged", "neighbours_at_the_top_Å": "N 1.99, N 2.11, Si 2.46", "next_site_eV": 1.43, "neighbours_there_Å": "N 2.12, N 2.25, N 2.32, Si 2.50, Si 2.85", "guest_moves_Å": 3.7, "film's_largest_move_Å": 0.4}, {"top_eV": 3.34, "neighbours_at_the_top_Å": "N 2.17, N 2.21, Si 2.39, Si 2.46, Si 2.54, N 2.58", "next_site_eV": 0.0, "neighbours_there_Å": "N 2.04, N 2.13, Si 2.46, N 2.64", "guest_moves_Å": 7.1, "film's_largest_move_Å": 0.3, "lesser_sites_passed": 4}], "film's_bonds_changed_at_the_end": "none", "lasting_change_in_the_film_eV": 0.0}}, "cell 2": {"search": "8 paths that a learned potential proposed, 579 pulls (64 of them drawing together atoms of the film that had lost a bond) and 42 bands met 87 sites and 38 converged saddles, in 13,101 force calls, of which the last 7,271 gained little or nothing.", "barrier_eV": {"r²SCAN": 3.13, "r²SCAN+rVV10": 3.13, "PBEsol": 3.05, "HSE06": 3.22, "DD-PBE0": 3.23}, "r²SCAN": {"lowest_site": {"film's_bonds_changed": {"broken": {"Si–N": 3}, "made": {"Si–N": 3}}, "neighbours_Å": "N 2.05, N 2.06, N 2.54", "guest's_Bader_charge_e": 0.28, "cell's_moment_μB": 0, "highest_filled_level": {"over_the_film's_valence_edge_eV": 0.26, "share_on_the_guest": 0.36}, "film's_strain_energy_eV": 1.4, "atoms_within_3.6_Å_of_the_guest_xyz": "N -0.46 -1.06 1.69; N -0.08 0.30 -2.04; N 2.51 0.02 0.38; Si -1.56 -0.48 -2.04; N -1.59 -1.98 -1.08; N 0.85 2.47 1.12; Si 0.91 1.57 -2.23; Si 2.39 1.65 1.03; Si -0.54 -2.80 1.37; Si -1.81 -0.44 2.57; Si -0.13 -2.90 -1.37; N 0.64 -3.18 0.14; N -1.69 1.25 2.51; Si -0.30 2.23 2.41; N -2.48 2.32 0.15; Si 3.36 0.05 -1.15; N 2.55 1.00 -2.31; N 0.76 3.15 -1.53"}, "highest_top": {"distance_from_the_lowest_site_Å": 3.4, "film's_bonds_changed_since_then": {"broken": {"Si–N": 1}}, "neighbours_Å": "N 2.09, N 2.25, N 2.43, Si 2.47, Si 2.49, Si 2.57, Si 2.99", "guest's_Bader_charge_e": 0.12, "cell's_moment_μB": 0, "lowest_empty_level": {"over_the_film's_valence_edge_eV": 2.67, "share_on_the_guest": 0.23}, "film's_strain_energy_eV": 2.38, "atoms_within_3.6_Å_of_the_guest_xyz": "N 0.63 1.08 -1.68; N 0.07 -0.31 2.22; N -2.29 0.77 -0.24; Si 1.99 -0.54 -1.37; Si -1.85 -1.55 -0.62; Si 0.25 1.48 2.09; N -1.20 -2.26 0.88; N 0.90 2.47 0.77; Si 0.46 2.58 -0.89; N 1.86 -2.03 -0.42; N -0.70 -2.12 -1.69; Si 0.45 -2.94 0.22; Si -1.30 -1.31 2.45; Si -2.16 2.20 0.61; N -1.40 2.06 2.19; Si 1.60 -0.41 3.09; N 3.32 0.32 -1.10; Si 0.04 -1.70 -3.16; Si 0.54 1.01 -3.41"}, "hops": [{"top_eV": 3.04, "neighbours_at_the_top_Å": "N 2.16, N 2.27, Si 2.36, Si 2.44, N 2.47, N 2.65", "next_site_eV": 2.86, "neighbours_there_Å": "N 2.10, N 2.15, Si 2.43, Si 2.49, N 2.59, Si 2.68, Si 2.83", "guest_moves_Å": 2.9, "film's_largest_move_Å": 0.5}, {"top_eV": 3.13, "neighbours_at_the_top_Å": "N 2.09, N 2.25, N 2.43, Si 2.47, Si 2.49, Si 2.57, Si 2.99", "next_site_eV": 2.02, "neighbours_there_Å": "N 1.95, N 2.04, Si 2.38, N 2.63", "guest_moves_Å": 1.9, "film's_largest_move_Å": 0.6}, {"top_eV": 2.33, "neighbours_at_the_top_Å": "N 1.97, N 2.20, Si 2.37, N 2.50", "next_site_eV": 1.88, "neighbours_there_Å": "N 2.04, N 2.14, Si 2.42, N 2.50, N 2.60", "guest_moves_Å": 1.3, "film's_largest_move_Å": 0.3}, {"top_eV": 3.05, "neighbours_at_the_top_Å": "N 2.02, N 2.29, Si 2.35, N 2.48, Si 2.99", "next_site_eV": 1.26, "neighbours_there_Å": "N 1.98, N 2.04", "guest_moves_Å": 2.0, "film's_largest_move_Å": 1.5, "lesser_sites_passed": 1}, {"top_eV": 3.05, "neighbours_at_the_top_Å": "N 2.10, N 2.20, Si 2.42, Si 2.44, Si 2.47, N 2.49, N 2.59", "next_site_eV": 2.1, "neighbours_there_Å": "N 2.00, N 2.07, Si 2.52", "guest_moves_Å": 3.7, "film's_largest_move_Å": 1.0}], "film's_bonds_changed_at_the_end": {"broken": {"Si–N": 3}, "made": {"Si–N": 1}}, "lasting_change_in_the_film_eV": 0.66}}, "cell 3": {"search": "9 paths that a learned potential proposed, 294 pulls and 8 bands met 61 sites and 30 converged saddles, in 8,429 force calls, of which the last 4,728 gained little or nothing.", "barrier_eV": {"r²SCAN": 4.7, "r²SCAN+rVV10": 4.74, "PBEsol": 4.1, "HSE06": 4.49, "DD-PBE0": 4.52}, "r²SCAN": {"lowest_site": {"film's_bonds_changed": "none", "neighbours_Å": "N 2.04, N 2.20", "guest's_Bader_charge_e": 0.31, "cell's_moment_μB": 0, "film's_strain_energy_eV": 0.52, "atoms_within_3.6_Å_of_the_guest_xyz": "N 1.02 -0.77 1.60; N -1.06 0.20 -1.91; Si -0.34 -1.05 2.53; N 1.03 -1.69 -1.96; Si 0.12 1.40 -2.41; Si -0.58 -1.48 -2.35; N -2.79 -0.71 0.02; N -1.27 0.39 2.76; N 1.47 2.06 -1.75; Si -2.19 -2.19 -0.01; N -1.10 -2.53 1.57; N 2.75 1.79 0.38; N -1.47 -2.65 -1.53; Si 2.25 -1.94 1.81; Si 2.96 1.36 -1.25"}, "highest_top": {"distance_from_the_lowest_site_Å": 8.0, "film's_bonds_changed_since_then": {"broken": {"Si–N": 1}, "made": {"Si–N": 1}}, "neighbours_Å": "N 2.12, N 2.19, N 2.20, Si 2.34, Si 2.47, N 2.61", "guest's_Bader_charge_e": 0.06, "cell's_moment_μB": 0, "lowest_empty_level": {"over_the_film's_valence_edge_eV": 2.5, "share_on_the_guest": 0.22}, "film's_strain_energy_eV": 2.34, "atoms_within_3.6_Å_of_the_guest_xyz": "N -0.34 0.71 -1.97; N 1.67 -1.33 0.45; N -1.48 0.59 1.52; Si -0.37 -0.92 -2.12; Si -0.34 2.07 1.31; Si 0.43 -2.57 0.19; N 1.45 1.75 1.29; Si -1.00 -1.03 2.21; Si 2.45 0.28 1.01; N -0.46 -2.42 -1.29; Si -1.28 2.00 -1.65; N -0.86 2.84 -0.16; N -0.74 -2.58 1.46; N 0.31 -0.50 3.14; N -2.91 1.55 -1.26; N 0.96 -1.30 -3.15; N -2.32 -1.07 -2.47"}, "hops": [{"top_eV": 0.67, "neighbours_at_the_top_Å": "N 1.98, N 2.26, N 2.60", "next_site_eV": 0.33, "neighbours_there_Å": "N 1.94, N 2.04", "guest_moves_Å": 1.8, "film's_largest_move_Å": 0.6, "lesser_sites_passed": 1}, {"top_eV": 1.92, "neighbours_at_the_top_Å": "N 1.94, N 2.03", "next_site_eV": 1.68, "neighbours_there_Å": "N 1.94, N 2.04", "guest_moves_Å": 0.1, "film's_largest_move_Å": 1.1}, {"top_eV": 4.42, "neighbours_at_the_top_Å": "N 2.10, N 2.33, Si 2.35, N 2.35, Si 2.41, N 2.63", "next_site_eV": 2.16, "neighbours_there_Å": "N 2.05, N 2.41, N 2.62, N 2.64", "guest_moves_Å": 4.5, "film's_largest_move_Å": 1.0, "lesser_sites_passed": 1}, {"top_eV": 2.55, "neighbours_at_the_top_Å": "N 2.05, N 2.15, Si 2.48", "next_site_eV": 2.26, "neighbours_there_Å": "N 2.08, N 2.13, Si 2.49", "guest_moves_Å": 0.4, "film's_largest_move_Å": 0.9, "lesser_sites_passed": 1}, {"top_eV": 2.6, "neighbours_at_the_top_Å": "N 2.08, N 2.15, Si 2.52", "next_site_eV": 1.54, "neighbours_there_Å": "N 2.11, N 2.23, Si 2.50, N 2.51", "guest_moves_Å": 0.2, "film's_largest_move_Å": 1.1}, {"top_eV": 4.7, "neighbours_at_the_top_Å": "N 2.12, N 2.19, N 2.20, Si 2.34, Si 2.47, N 2.61", "next_site_eV": 0.51, "neighbours_there_Å": "N 2.05, N 2.20", "guest_moves_Å": 7.4, "film's_largest_move_Å": 0.8, "lesser_sites_passed": 1}], "film's_bonds_changed_at_the_end": {"broken": {"Si–N": 1}, "made": {"Si–N": 1}}, "lasting_change_in_the_film_eV": 0.0}}, "cell 4": {"search": "6 paths that a learned potential proposed, 825 pulls (56 of them drawing together atoms of the film that had lost a bond) and 22 bands met 172 sites and 45 converged saddles, in 21,243 force calls, of which the last 7,162 gained little or nothing.", "barrier_eV": {"r²SCAN": 4.31, "r²SCAN+rVV10": 4.31, "PBEsol": 3.98, "HSE06": 4.25, "DD-PBE0": 4.26}, "r²SCAN": {"lowest_site": {"film's_bonds_changed": {"broken": {"Si–N": 4}, "made": {"Si–N": 3}}, "neighbours_Å": "N 2.05, N 2.06", "guest's_Bader_charge_e": 0.29, "cell's_moment_μB": 0, "film's_strain_energy_eV": 0.48, "atoms_within_3.6_Å_of_the_guest_xyz": "N -1.77 -0.34 -0.98; N 1.63 0.66 1.08; N 2.04 0.58 -1.64; Si -2.70 0.48 0.37; Si 2.38 1.42 -0.18; N 0.63 -2.72 0.62; Si 1.04 0.49 2.63; Si -1.60 0.99 -2.27; N -2.14 2.08 0.76; N 0.43 -1.10 2.86; N -2.41 0.11 2.09; Si -1.96 -1.98 -1.75; N -0.17 1.87 -2.74; N 1.53 -2.19 -2.16; N 1.75 2.88 -0.81; Si -1.79 1.75 2.41; Si 1.53 2.07 -2.34; Si -1.00 -3.31 0.42; Si 1.36 -2.37 2.18; N -0.16 1.70 3.06; Si 2.69 -0.88 -2.12"}, "highest_top": {"distance_from_the_lowest_site_Å": 4.0, "film's_bonds_changed_since_then": "none", "neighbours_Å": "N 2.26, N 2.28, N 2.29, Si 2.41, N 2.49, Si 2.50, N 2.53, Si 2.56", "guest's_Bader_charge_e": 0.26, "cell's_moment_μB": 0, "film's_strain_energy_eV": 0.95, "atoms_within_3.6_Å_of_the_guest_xyz": "N 0.10 0.40 -2.22; N -1.38 -1.61 -0.83; N 0.44 0.86 2.07; Si -1.04 -1.97 0.91; N 2.22 1.11 -0.17; Si 1.18 1.98 0.96; N -0.20 2.52 0.06; Si -1.48 -0.40 -2.06; Si 1.77 0.64 -1.81; N 0.59 -2.01 1.66; N -1.96 -0.70 1.74; Si 1.01 -0.71 2.70; Si -1.12 0.42 2.82; N -2.15 1.20 -2.25; Si -3.33 0.17 1.09; Si -0.68 1.76 -3.00; N -2.82 1.91 1.06; N 2.59 -0.71 -2.39"}, "hops": [{"top_eV": 4.31, "neighbours_at_the_top_Å": "N 2.26, N 2.28, N 2.29, Si 2.41, N 2.49, Si 2.50, N 2.53, Si 2.56", "next_site_eV": 2.34, "neighbours_there_Å": "N 1.97, N 2.05, Si 2.39", "guest_moves_Å": 6.3, "film's_largest_move_Å": 0.5, "lesser_sites_passed": 3}, {"top_eV": 2.77, "neighbours_at_the_top_Å": "N 1.99, Si 2.34, N 2.38, N 2.40, N 2.59, Si 2.82", "next_site_eV": 1.18, "neighbours_there_Å": "N 2.10, N 2.10, Si 2.97", "guest_moves_Å": 3.3, "film's_largest_move_Å": 0.6}, {"top_eV": 3.09, "neighbours_at_the_top_Å": "N 2.09, N 2.10, Si 2.94", "next_site_eV": 1.2, "neighbours_there_Å": "N 2.09, N 2.10, N 2.65, Si 2.90", "guest_moves_Å": 0.1, "film's_largest_move_Å": 1.5}, {"top_eV": 1.95, "top_is": "a site with next to no barrier beside it", "neighbours_at_the_top_Å": "N 2.01, N 2.10, N 2.58", "next_site_eV": 1.95, "neighbours_there_Å": "N 2.01, N 2.10, N 2.58", "guest_moves_Å": 1.4, "film's_largest_move_Å": 0.4}], "film's_bonds_changed_at_the_end": {"broken": {"Si–N": 3}, "made": {"Si–N": 4}}, "lasting_change_in_the_film_eV": 0.09}}}, "doubts": ["Some of these results are doubtful; see the notes after them."], "notes_on_the_results": {"doubts": ["At the lowest site in cell 2, the guest binds to or undoes a flaw of the cell's own (N with 2 bonds, N with 4 bonds), which may hold some of the charge, and may be rarer in a real film.", "In cell 2 the guest leaves the film damaged, so a lower way probably exists, which may be a collective one.", "At the lowest site in cell 3, the guest binds to or undoes a flaw of the cell's own (N with 2 bonds), which may hold some of the charge, and may be rarer in a real film.", "At the lowest site in cell 4, the guest binds to or undoes a flaw of the cell's own (N with 2 bonds, N with 4 bonds, Si with 5 bonds), which may hold some of the charge, and may be rarer in a real film."]}, "run_times": ["further relaxations at one charge, in r²SCAN at the searches' cutoff, in our DFT code, 4 runs (113 atoms): 44 to 52 s each on one H100.", "a stretch of the search for hops, in r²SCAN at the searches' cutoff, in our DFT code, 10 runs (113 atoms): 276 to 1,010 s each on one H100.", "searches for saddles and their ends with a learned potential, and not DFT, 8 runs (113 atoms): 336 to 437 s each on one shared H100.", "saddles from proposed paths, in r²SCAN at the searches' cutoff, in our DFT code, 4 runs (113 atoms): 57 to 101 s each on one H100.", "single points in r²SCAN, with the search for lower states, in our DFT code, 14 runs (112 to 113 atoms): 64 to 525 s each on 8 vCPUs (AMD EPYC 9755, Intel Xeon 6975P-C, Intel Xeon Platinum 8488C).", "single points in r²SCAN, then r²SCAN+rVV10, then PBEsol, with the search for lower states, in our DFT code, 9 runs (113 atoms): 84 to 172 s each on 8 vCPUs (AMD EPYC 9755, Intel Xeon 6975P-C, Intel Xeon Platinum 8488C).", "single points in HSE06, then DD-PBE0, with the search for lower states, in our DFT code, 9 runs (113 atoms): 14 to 26 s each on one H100.", "relaxations of the film with the guest taken out, in r²SCAN at the searches' cutoff, in our DFT code, 4 runs (112 atoms): 105 to 126 s each on 4 vCPUs (AMD EPYC, AMD EPYC 9755, Intel Xeon).", "bands that could complete a lower chain, in r²SCAN at the searches' cutoff, in our DFT code, 4 runs (113 atoms): 21 to 40 s each on one H100."]}